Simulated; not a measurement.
{"formula": "Zr7PS12", "space_group": "R-3", "property": "electric field gradients and quadrupole couplings", "method": {"name": "r²SCAN", "program": "dft", "known_error": "In our tests on 74 crystals, 83 quadrupole couplings of various elements lay typically 10% from the measured ones, and within 25% four times in five, though small ones can be far off."}, "notes": ["The gradients are for atoms at rest. Vzz is the tensor's principal value of largest size. A coupling is the size of eQVzz/h, for the isotope's tabulated quadrupole moment Q (Stone, IAEA, INDC(NDS)-0833, 2021). A site's number counts its element's sites in the structure's order."], "caution": "Some of these results are doubtful; see the notes after them.", "values": {"sites": {"Zr1": {"Vzz_1e21_V_per_m2": 0.35, "asymmetry": 0.0, "isotope": "91Zr", "quadrupole_coupling_size_MHz": 1.5, "highest_NQR_line_MHz": 0.451}, "Zr2": {"Vzz_1e21_V_per_m2": -4.29, "asymmetry": 0.38, "isotope": "91Zr", "quadrupole_coupling_size_MHz": 18.3, "highest_NQR_line_MHz": 5.34}, "P": {"Vzz_1e21_V_per_m2": -1.14, "asymmetry": 0.0}, "S1": {"Vzz_1e21_V_per_m2": -2.57, "asymmetry": 0.65, "Vzz_axis": "at 86° to its shortest bond (to Zr)", "isotope": "33S", "quadrupole_coupling_size_MHz": 4.31, "highest_NQR_line_MHz": 2.3}, "S2": {"Vzz_1e21_V_per_m2": 1.16, "asymmetry": 0.68, "Vzz_axis": "at 76° to its shortest bond (to Zr)", "isotope": "33S", "quadrupole_coupling_size_MHz": 1.94, "highest_NQR_line_MHz": 1.04}}}, "structure": {"cell": {"a": 13.298, "c": 8.991}, "sites": [["Zr", "3a", 0, 0, 0], ["Zr", "18f", 0.0506, 0.1854, 0.3269], ["P", "3b", 0, 0, 0.5], ["S", "18f", 0.0275, 0.5864, 0.1629], ["S", "18f", 0.0477, 0.1729, 0.83]], "relaxed_in": "r²SCAN", "starting_structure": "a calculated one from the Alexandria database"}, "ground_state": {"method": "r²SCAN", "program": "dft", "energy_above_hull_meV_per_atom": 66, "magnetic_order": "none"}, "notes_on_the_results": {"notes": ["By Löwdin's projections, S1's p orbital along the axis of Vzz holds 1.61 electrons, and the two across it 1.53 each on average; S2's p orbital along the axis of Vzz holds 1.53 electrons, and the two across it 1.55 each on average. These counts move charge from anions to cations, so they compare only between sites with like neighbours, and to about 0.03 electron. In our tests an imbalance of under 0.2 electron followed the gradient poorly.", "At Zr1, Zr2 and P, a coarser mesh of k-points may change the gradient by up to a quarter, or by 0.04 × 10²¹ V/m² where it is small.", "The remaining notes are on the crystal's structure and ground state.", "The ground state's Fermi level lies about 0.3 eV above a gap of about 0.9 eV, with 1 electron between them for every 20 atoms."]}, "run_times": {"this_property": ["r²SCAN single point with electric field gradients, 2 runs (20 atoms): 7 s (6×6×6 k-mesh) and 35 s (425 k-points) on 16 vCPUs.", "r²SCAN single point (20 atoms, 6×6×6 k-mesh): 19 s on 16 vCPUs (Intel Xeon).", "Together these used 16 vCPU-minutes."]}}